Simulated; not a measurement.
{"formula": "MnV2O4", "space_group": "Fd-3m", "property": "the elastic constants, and the bulk, shear and Young's moduli", "method": {"name": "small strains, starting from the crystal as relaxed in optB86b-vdW", "program": "VASP 6.6.1", "run_in": "optB86b-vdW", "as_run": ["VASP strained the relaxed crystal, in optB86b-vdW."], "in_general": "The cell is strained slightly along each independent direction, its atoms are relaxed, and the elastic constants are read from the stresses, in the ground state's own method and magnetic order. The moduli are Hill's means for a dense polycrystal at 0 K. They say how a perfect crystal gives at first, and nothing of when it yields or breaks. Our DFT code, VASP or ABINIT gives the forces and stresses, and our own scripts fit the constants to them. Outside our DFT code they also relax the atoms, and they correct VASP's stress for its cutoff.", "caveats": ["The ground state's runs didn't search the filling of the open d or f shell, so a state of lower energy, perhaps with a gap, may have been missed."]}, "notes": ["VASP strained the relaxed crystal, in optB86b-vdW."], "caution": "Some of these results are doubtful; see the notes after them.", "values": {"bulk_modulus_in_GPa": 173, "shear_modulus_in_GPa": 42, "Young's_modulus_in_GPa": 117}, "structure": {"origin_choice": 2, "cell": {"a": 8.405}, "sites": [["Mn", "8a", 0.125, 0.125, 0.125], ["V", "16d", 0.5, 0.5, 0.5], ["O", "32e", 0.2606, 0.2606, 0.2606]], "relaxed_in": "optB86b-vdW", "starting_structure": "a measured one from the Crystallography Open Database"}, "notes_on_the_results": {"notes": ["Elastic constants in GPa (atoms relaxed under strains of about 2%, averaged over magnetic domains): C₁₁ = 225, C₁₂ = 147, C₄₄ = 44.1.", "A polycrystal, by Hill's mean: bulk modulus 173 GPa, shear modulus 42.1 GPa, Young's modulus 117 GPa, Poisson's ratio 0.39.", "A strain moves atoms by up to 0.07 Å, so a constant may depend on the strain's size."]}, "run_times": {"this_calculation": ["The learned potential PET-OMat, finite-difference Hessian to precondition DFT's relaxation, 5 runs (14 atoms): 10 to 11 s each on 4 vCPUs (Intel Xeon), summing to 51 s.", "VASP, optB86b-vdW relaxation in a fixed cell for the elastic constants, 5 runs (14 atoms, 10×10×10 k-mesh, spin-polarised): from 18 min (3 steps) to 4.7 h (7 steps) on 16 vCPUs, summing to 10 h.", "VASP, optB86b-vdW single point for the elastic constants (14 atoms, 10×10×10 k-mesh, spin-polarised): 12 min on 16 vCPUs (AMD EPYC).", "Together these used 169 vCPU-hours."]}}